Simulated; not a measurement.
{"kind": "a ferroelectric domain wall's energy and its barrier to moving", "material": "Hf₀.₅Zr₀.₅O₂ (ordered, in planes that alternate along c)", "phase": "the polar orthorhombic phase (Pca2₁), with its long axis a, its polar and spacer layers of oxygen stacked along b, and its polar axis c. Its non-polar parent is taken as the cubic fluorite", "condition": "a bulk crystal strained across its polar axis, by −1% in both directions, with c relaxed, as in a film", "wall": "180° wall on (010), with the tetragonal pattern reversed and the polar layers shifted by half a cell", "domains": "B is A under the operation (−a,−b,−c) about a cation's site of the cubic fluorite. The tetragonal pattern is the oxygen columns' alternating shift along a.", "route": "As the wall moves, each oxygen stays within its own tetrahedron of cations.", "method": "Plane-wave PAW DFT at 0 K, with no applied field and no zero-point energy, in our DFT code, whose builds are named with the runs below. The main method is r²SCAN+rVV10, on whose forces the structures were relaxed. The periodic cell has 132 sites and two walls, and is 55 Å long. Its first two vectors are the single domain's, and its third was free, under that domain's own stress, so that the energies are enthalpies. The two domains were joined at a plane and relaxed. After a first, narrower search, the learned potential PET-MAD relaxed 180 shaken or shifted copies of one wall, in 2 rounds that each began from the lowest form so far. DFT relaxed 2 forms, that of the first search included, each with the second wall made an image of the first, and the wall's energy is half of the cell's excess. A form was barred if it changed the middle of a domain, moved the wall, left over 11.5 Å with no polar row, had a monoclinic layer or reversed the polarisation more than once. The step is a climbing elastic band of 19 images, on which one wall moves by 4.99 Å to its next like place, everywhere at once. PET-MAD relaxed 12 starting paths, and DFT 2 of them, with steps that the potential proposed. For those starts and steps, a rough term for long-range electric fields was added to the potential. r²SCAN and PBEsol each relaxed the main method's form again, on its own relaxed crystal's lattice, and its band too if that form lasted. The values in LDA and HSE06 are single points on the main method's structures, stretched to each one's own lattice, which tend to agree better than separate relaxations would. Our DFT code's energies are on a 4×4×1 k-mesh through Γ, where the relaxations had it shifted, at a cutoff of 540 eV (510 in HSE06). Its search for lower electronic states was on for each of those points, which were closed shells, without spin. A real wall moves far more easily, by small nuclei and with the help of heat.", "numerical_checks": "In a few early wurtzites and PbTiO₃, VASP's wall energies and barriers on the same structures lay within 3% of these. In 19 walls a search three times as wide changed no energy by over 0.1%, and lowered no barrier by over 3.4 mJ/m² (7%). In short cells of 17 wurtzites and PbTiO₃ the RPA's wall energies lay 3 to 14% over r²SCAN's, and its barriers within 9%. In AgI, CuI and CuBr its energies were 25 to 290% higher, and its barriers up to 41%. In nine fluorites its energies lay within 3%, but for the Pbca wall's, which were about 10 mJ/m² (35 to 71%) lower, and its barriers were up to 54% higher. In longer cells GaN's values moved by under 1%, and the energy and barrier of PbTiO₃'s 90° wall by 1.5 and 11%.", "series": ["The 180° wall on (010), with the tetragonal pattern reversed and the polar layers shifted by half a cell, moving so that each oxygen stays within its own tetrahedron of cations, in bulk Hf₀.₅Zr₀.₅O₂ (ordered, in planes that alternate along c) that is strained across its polar axis, changing the biaxial strain"], "lab_check": "No measured wall energy, barrier or binding energy was found for HfO₂ or ZrO₂, so these values are unchecked. Of the first twelve 180° walls calculated in Hf₀.₅Zr₀.₅O₂, the main method's lowest is the one that is locally Pbca, which is the one that has been imaged (PMC8814215). That is a weak test, since earlier calculations agree. A preprint's line scans find more La at two of HfO₂'s walls than in the domains (arXiv:2603.15041), and our mark, set beforehand, was that La paired with a vacancy binds by over 0.05 eV at more than half of the walls. It does so at four of the six that were calculated, one of them by only 0.07 eV, and the other two give no binding, since the vacancy hops. That too is weak, as it tests only a sign, and our rule for telling a hop was settled after those runs.", "doubts": ["A step of this wall has several routes, often within about a tenth of each other, which the methods rank differently. All follow the main method's here, so another's own barrier can be lower, the LDA's perhaps by a third."], "barrier_to_one_step_mJ_per_m2": {"r²SCAN+rVV10": 405.8, "r²SCAN": 400.0, "PBEsol": 375.0, "LDA": 372.1, "HSE06": 380.2}, "frame": "The wall lies in the xy plane, with the domain A above it and B below, and a step moves it upwards, so that B grows. From the non-polar parent, A's cations are shifted against its anions towards +x, and B's towards −x, and at a 90° wall both towards +z as well. A row is a line of atoms along x.", "in_r²SCAN+rVV10": {"single_domain": {"lattice_Å": {"a": 5.198, "b": 4.989, "c": 5.096}, "tensile_stress_GPa": {"a": -5.0, "b": -4.9, "c": 0.0}, "change_of_polarisation_as_the_wall_passes_by_Berry_phases_µC_per_cm2": 114.2}, "expansion_across_the_wall_pm": 5, "offset_of_A's_cation_lattice_from_B's_along_x_and_y_pm": [-14, 4], "form": "The wall has split in two. The polarisation reverses across one spacer layer, as in the antipolar phase (Pbca), and the extra layer lies within one domain, between polar layers of the same sign.", "rows_across_the_wall": {"columns": "element, height above the wall (Å), shift along x (Å) from the middle of its four cations in the cubic parent", "rows": ["O -8.8 0.591", "O -8.8 0.592", "O -6.3 0.002", "O -6.3 0.001", "O -3.8 0.613", "O -3.8 0.623", "O -1.3 0.015", "O -1.3 -0.018", "O 1.2 -0.591", "O 1.2 -0.542", "O 3.7 0.004", "O 3.7 -0.081", "O 6.2 -0.193", "O 6.2 -0.012", "O 8.7 -0.467", "O 8.7 -0.521"]}, "bonds_and_charges": {"about": "An ion's neighbours are the counter-ions within 1.27 times the mean of its three shortest bonds.", "in_a_domain": {"Hf": {"ions_by_number_of_neighbours": {"7": 2}, "shortest_mean_longest_bond_Å": [2.023, 2.135, 2.217], "least_and_most_Bader_charge": [2.73, 2.73]}, "Zr": {"ions_by_number_of_neighbours": {"7": 2}, "shortest_mean_longest_bond_Å": [2.023, 2.15, 2.232], "least_and_most_Bader_charge": [2.69, 2.69]}, "O": {"least_and_most_Bader_charge": [-1.36, -1.34]}}, "within_2.9_Å_of_the_wall": {"Hf": {"ions_by_number_of_neighbours": {"7": 3}, "shortest_mean_longest_bond_Å": [2.011, 2.136, 2.26], "least_and_most_Bader_charge": [2.73, 2.73]}, "Zr": {"ions_by_number_of_neighbours": {"7": 3}, "shortest_mean_longest_bond_Å": [2.008, 2.151, 2.268], "least_and_most_Bader_charge": [2.69, 2.69]}, "O": {"least_and_most_Bader_charge": [-1.36, -1.34]}}, "the_same_at_the_top_of_the_step": {"Hf": {"ions_by_number_of_neighbours": {"7": 1, "8": 1}, "shortest_mean_longest_bond_Å": [2.045, 2.186, 2.351], "least_and_most_Bader_charge": [2.74, 2.77]}, "Zr": {"ions_by_number_of_neighbours": {"8": 2}, "shortest_mean_longest_bond_Å": [2.029, 2.224, 2.567], "least_and_most_Bader_charge": [2.7, 2.72]}, "O": {"least_and_most_Bader_charge": [-1.38, -1.33]}}}, "step": {"wall's_area_in_the_cell_Å2": 26.5, "images'_energies_meV": [0, 41, 194, 466, 671, 655, 587, 444, 301, 541, 654, 552, 375, 257, 199, 164, 164, 173, 112, 29, -1], "share_of_the_step's_dipole_by_formal_charges": [0.0, 0.01, -0.01, 0.13, 0.29, 0.36, 0.56, 0.76, 0.83, 0.7, 0.56, 0.7, 0.8, 0.86, 0.88, 0.89, 0.92, 0.95, 0.98, 1.0, 1.0], "furthest_move": "O, by 1.77 Å", "order": "The cell's 2 moving rows go partly out of step."}}, "in_r²SCAN": {"lattice_Å": {"a": 5.213, "b": 5.0, "c": 5.11}, "tensile_stress_GPa": {"a": -4.8, "b": -4.8, "c": 0.0}, "change_of_polarisation_as_the_wall_passes_by_Berry_phases_µC_per_cm2": 110.7}, "in_PBEsol": {"lattice_Å": {"a": 5.19, "b": 4.983, "c": 5.09}, "tensile_stress_GPa": {"a": -4.8, "b": -4.7, "c": 0.0}, "change_of_polarisation_as_the_wall_passes_by_Berry_phases_µC_per_cm2": 115.0}, "band_edges": {"about": "On the k-mesh, with the potentials lined up in the middles of the domains.", "r²SCAN+rVV10": {"gap_of_a_single_domain_eV": 4.528, "gap_of_the_cell_with_walls_eV": 4.28, "shifts_of_its_valence_and_conduction_edges_eV": [0.15, -0.1]}, "HSE06": {"gap_of_a_single_domain_eV": 5.645, "gap_of_the_cell_with_walls_eV": 5.38, "shifts_of_its_valence_and_conduction_edges_eV": [0.16, -0.1]}}, "structure_in_r²SCAN+rVV10": {"about": "The atoms within 5.5 Å of the plane where the domains were joined, in Å.", "cell": [[5.096, 0.0, 0.0], [0.0, 5.198, 0.0], [-0.014, 0.004, 54.966]], "atoms": ["Hf 0.059 -0.185 -5.172", "Zr 2.607 2.754 -5.165", "O 1.933 1.951 -3.427", "O 4.490 0.664 -3.455", "O 1.941 4.546 -4.229", "O 4.502 3.266 -4.205", "Hf 0.042 2.409 -2.488", "Zr 2.590 0.157 -2.494", "O 1.300 1.229 -1.122", "O 3.865 1.339 -1.119", "O 1.267 3.944 -1.568", "O 3.832 3.821 -1.566", "Hf -0.003 -0.181 -0.200", "Zr 2.545 2.749 -0.193", "O 0.634 0.698 1.492", "O 3.197 1.921 1.516", "O 0.688 3.302 0.805", "O 3.242 4.520 0.771", "Hf -0.078 2.458 2.474", "Zr 2.468 0.111 2.465", "O 1.239 1.470 3.771", "O 3.795 1.106 3.787", "O 1.150 4.037 3.526", "O 3.713 3.738 3.525", "Hf 0.014 -0.043 4.879", "Zr 2.550 2.621 4.902"]}, "run_times": ["r²SCAN+rVV10 relaxation of the unit cell in our DFT code, with starts or steps proposed by the learned potential PET-MAD, and its Berry phases, 2 runs (12 atoms): 55 to 88 s each on 8 vCPUs (AMD EPYC).", "r²SCAN+rVV10 relaxations and elastic bands of a clean wall in our DFT code, with starts or steps proposed by the learned potential PET-MAD and a rough term for long-range fields (132 atoms): 11,349 s on 16 vCPUs (AMD EPYC).", "search for a wall's forms by the learned potential PET-MAD, with a rough term for long-range fields, 2 runs (132 atoms): 507 to 874 s each on 16 vCPUs (AMD EPYC, Intel Xeon).", "r²SCAN+rVV10 relaxation of a clean wall in our DFT code, with starts or steps proposed by the learned potential PET-MAD, 3 runs (132 atoms): 316 to 516 s each on 16 vCPUs (AMD EPYC, Intel Xeon).", "search for a wall's paths by the learned potential PET-MAD, with a rough term for long-range fields (132 atoms): 1,285 s on 16 vCPUs (Intel Xeon).", "r²SCAN+rVV10 elastic band of a clean wall in our DFT code, with starts or steps proposed by the learned potential PET-MAD and a rough term for long-range fields, 4 runs (132 atoms): 2,565 to 6,032 s each on 16 vCPUs (AMD EPYC, Intel Xeon 6975P-C, Intel Xeon Platinum 8488C).", "r²SCAN+rVV10 single points in our DFT code, with a search for lower electronic states (132 atoms): 722 s on 16 vCPUs (AMD EPYC).", "LDA relaxation of the unit cell in our DFT code, with starts or steps proposed by the learned potential PET-MAD, and its Berry phases, 2 runs (12 atoms): 55 to 106 s each on 8 vCPUs (AMD EPYC).", "LDA single points in our DFT code, with a search for lower electronic states (132 atoms): 175 s on 16 vCPUs (AMD EPYC).", "HSE06 relaxation of the unit cell in our DFT code, with starts or steps proposed by the learned potential PET-MAD, 2 runs (12 atoms): 60 to 95 s each on 8 vCPUs (AMD EPYC).", "HSE06 single points in our DFT code, with a search for lower electronic states (132 atoms): 145 s on one H100.", "r²SCAN relaxation of the unit cell in our DFT code, with starts or steps proposed by the learned potential PET-MAD, and its Berry phases, 2 runs (12 atoms): 61 to 98 s each on 8 vCPUs (AMD EPYC).", "r²SCAN relaxations and elastic bands of a clean wall in our DFT code, with starts or steps proposed by the learned potential PET-MAD and a rough term for long-range fields (132 atoms): 7,703 s on 16 vCPUs (AMD EPYC).", "r²SCAN relaxation of a clean wall in our DFT code, with starts or steps proposed by the learned potential PET-MAD, 2 runs (132 atoms): 257 to 263 s each on 16 vCPUs (AMD EPYC).", "r²SCAN elastic band of a clean wall in our DFT code, with starts or steps proposed by the learned potential PET-MAD and a rough term for long-range fields, 4 runs (132 atoms): 2,490 to 10,825 s each on 16 vCPUs (AMD EPYC, AMD EPYC 9755, Intel Xeon Platinum 8488C).", "r²SCAN single points in our DFT code, with a search for lower electronic states (132 atoms): 1,512 s on 16 vCPUs (AMD EPYC 9755).", "PBEsol relaxation of the unit cell in our DFT code, with starts or steps proposed by the learned potential PET-MAD, and its Berry phases, 2 runs (12 atoms): 62 to 103 s each on 8 vCPUs (AMD EPYC).", "PBEsol relaxations and elastic bands of a clean wall in our DFT code, with starts or steps proposed by the learned potential PET-MAD and a rough term for long-range fields (132 atoms): 10,971 s on 16 vCPUs (AMD EPYC).", "PBEsol relaxation of a clean wall in our DFT code, with starts or steps proposed by the learned potential PET-MAD, 2 runs (132 atoms): 184 to 188 s each on 16 vCPUs (AMD EPYC).", "PBEsol elastic band of a clean wall in our DFT code, with starts or steps proposed by the learned potential PET-MAD and a rough term for long-range fields, 4 runs (132 atoms): 3,231 to 6,351 s each on 16 vCPUs (AMD EPYC 9755, Intel Xeon 6975P-C).", "PBEsol single points in our DFT code, with a search for lower electronic states (132 atoms): 177 s on 16 vCPUs (AMD EPYC)."]}